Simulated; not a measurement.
{"formula": "AgCl", "space_group": "Fm-3m", "property": "the gap in a hybrid whose share of exact exchange follows the crystal's screening", "method": {"name": "a dielectric-dependent hybrid, starting from the crystal as relaxed in r²SCAN", "program": "dft", "run_in": "DD-r²SCANH with spin–orbit coupling", "in_general": "DD-r²SCANH is r²SCAN with a share 1/ε∞ of exact exchange at every range. Elements beyond Ni bring spin–orbit coupling, except beside some lanthanides. Zero-point motion, narrowing wide gaps by up to 1 eV, is omitted. Allowing for both, over 39 solids (Riemelmoser et al., 2026, Nat. Commun. 17, 8323) its mean error was 0.1 eV for gaps under 4.5 eV and 0.4 above. HSE06 rivals it only below 2 eV. The DFT code gives the permittivity and the levels, and our own scripts find the band edges among them.", "caveats": ["This hybrid has no fitted number, but its authors chose r²SCAN as its base by agreement with measured band gaps, and this crystal may have been among those compared."]}, "notes": ["The DFT code calculated the crystal as relaxed in r²SCAN, with no atom moved, in the dielectric-dependent hybrid DD-r²SCANH, which here is r²SCAN with 22.1% exact exchange at every range.", "That share is the inverse of the electronic permittivity, which by perturbation theory in r²SCAN is 4.52."], "structure": {"cell": {"a": 5.545}, "sites": [["Ag", "4a", 0, 0, 0], ["Cl", "4b", 0.5, 0.5, 0.5]], "relaxed_in": "r²SCAN", "starting_structure": "a measured one from the Crystallography Open Database"}, "values": {"band_gap_by_DD-r²SCANH_in_eV": 3.22, "excess_of_the_least_direct_gap_over_the_band_gap_by_DD-r²SCANH_in_eV": 2.15, "electronic_permittivity_by_r²SCAN": 4.52}, "notes_on_the_results": {"notes": ["Band gap in DD-r²SCANH, with spin–orbit coupling: 3.22 eV, indirect, from L to Γ. The least direct gap is 5.37 eV, at a point near k = (0.11, 0.11, 0). Without the coupling the band gap is 3.25 eV. Here k is in the reciprocal axes of the conventional cell."]}, "run_times": {"this_calculation": ["r²SCAN DFPT permittivity and Born charges with their ground state (2 atoms, 6×6×6 k-mesh, 6×6×6 k-mesh for the field's response in a reduced basis): 11 s on 4 vCPUs (AMD EPYC 9R45).", "r²SCAN-based global hybrid single point with band energies (2 atoms, 7×7×7 k-mesh, bands at 2 k-points): 21 s on 16 vCPUs (Intel Xeon).", "r²SCAN+SOC single point with band energies (2 atoms, 5×5×5 k-mesh, with a search for the band edges over many further k-points): 4 s on 4 vCPUs (AMD EPYC 9R45).", "r²SCAN-based global hybrid+SOC single point with band energies (2 atoms, 7×7×7 k-mesh, bands at 2 k-points): 23 s on 16 vCPUs (Intel Xeon).", "Together these used 13 vCPU-minutes."]}}